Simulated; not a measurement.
{"formula": "KMnInCl4", "space_group": "P2_1/m", "property": "band gap", "method": {"name": "HSE06, without phonons or spin–orbit coupling", "program": "dft"}, "notes": ["Whether the gap is direct is judged in the zone of the magnetic cell, which is twice as large as the crystal's primitive cell and folds its bands.", "Excitations within a partly filled d shell can absorb light far below this gap.", "HSE06 with spin–orbit coupling isn't set up here for magnets.", "Spin–orbit coupling, which is left out, may change this gap.", "The remaining notes are on the crystal's structure and ground state.", "r²SCAN+U+rVV10 can choose the wrong magnetic order, or give one to a crystal that really has none."], "structure": {"cell": {"a": 7.05, "b": 6.963, "c": 8.68, "beta": 109.01}, "sites": [["K", "2e", 0.2152, 0.25, 0.0486], ["Mn", "2e", 0.7794, 0.25, 0.2087], ["In", "2e", 0.2751, 0.25, 0.5642], ["Cl", "2e", 0.5745, 0.25, 0.374], ["Cl", "2e", 0.5936, 0.25, 0.9288], ["Cl", "4f", -0.0129, 0.4949, 0.7369]], "relaxed_in": "r²SCAN+U+rVV10 (U = 1.7 eV on Mn)", "starting_structure": "a calculated one from the Alexandria database"}, "values": {"band_gap_eV": 4.39, "gap_type": "indirect", "least_direct_gap_eV": 4.48, "band_gap_with_spin_orbit_eV": null, "sizes_of_the_largest_moments_within_atomic_spheres_μB": {"Mn": 4.3}}, "ground_state": {"method": "r²SCAN+U+rVV10", "program": "dft", "energy_above_hull_meV_per_atom": 80, "band_gap_eV": 3.8, "magnetic_order": "antiferromagnetic"}, "notes_on_the_results": {"on_the_method": {"known_error": "We have no test on such salts of divalent manganese, and in our tests on ten ionic halides without moments, to which it gave 4 to 6 eV, HSE06 was 1.1 to 2.6 eV narrower than the measured band gap."}}, "run_times": {"this_property": ["HSE06 single point with band energies (28 atoms, 9 k-points, bands at 11 k-points, spin-polarised): 68 s on 32 vCPUs (AMD EPYC)."]}}